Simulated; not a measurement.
{"material": "amorphous SiO₂/largely crystalline HfO₂ with an oxide layer of 50% Lu and 50% Pm", "family": "dipole layers between amorphous silica and largely crystalline hafnia", "design": {"dopant": "Lu", "codopant": "Pm", "share": 50}, "added_cations_1e14_per_cm2": {"Lu": 3.63, "Pm": 3.63}, "method": "Learned potentials made this structure. NEP89 quenched the two films, and PET-MAD relaxed them, and then, with every mass set to 25 u, melted the middle of the stack at 5000 K, held it at 3200 K for 4.5 ps, cooled it to 1400 K in 9 ps and then to 100 K, and relaxed it. r²SCAN in our DFT code at 500 eV (PAW, Γ point, dipole correction) then relaxed it for up to 12 steps, towards 0.12 eV/Å. Atoms tagged 0 stayed where the potentials put them, and those tagged 2 moved as one body. The undoped stacks' and crystalline oxides' values were calculated beforehand in our DFT code, with the same PAW files. A threshold shift is the vacuum step of a blank, which is the same stack with a layer of HfO₂, less this stack's. The learned potential is poor for open 4f shells, so it melted La in place of Pm, and only the DFT relaxation tells the two apart. There Pm is trivalent, with its 4f electrons held in the core, so their levels are left out of the gap.", "check_against_measurements": "This method missed its check: for six elements, differences between mean shifts were 0.32 V off, where 0.25 was allowed and predicting no change gives 0.44. That supports a large change's direction, and not its size. The other quantities are unchecked. No measured shift was compared for Lu. No measured shift was compared for Pm.", "limits": "There is no silicon channel, gate metal or fixed charge, and the layer was put at the interface by hand. The potentials have no explicit long-range electrostatics. PET-MAD's energies favour large dipoles more than r²SCAN's do, so it probably exaggerates differences between layers. The slab's free faces can set its gap. The melt's height is fixed by an assumed volume for each oxide, which the added thickness mostly repeats.", "note": "This is one small glass. Its step scatters from glass to glass by 0.6 to 1.2 V, depending on the layer, so only the mean of many is a prediction. A state's shares are as our DFT code divides it among the atoms, and another division would give other shares.", "caution": "Some of these results are doubtful; see the notes after them.", "zero_of_the_shifts": "The blank only adds HfO₂ to HfO₂, which should shift nothing, yet its vacuum step lies 0.26 ± 0.05 V from that of the stack with no layer, for an unknown cause. So the zero of these shifts is unsure by about that much, and those from the blank were mostly more negative than the measured ones.", "threshold_shift_of_all_cells_V": {"mean": -0.48, "standard_error": 0.073, "cells": 127, "mean_from_the_stack_with_no_layer": -0.215}, "r2SCAN": {"vacuum_step_hafnia_less_silica_eV": -0.902, "slab_gap_eV": 4.35, "highest_filled_state_shares": {"O": 0.93, "Si": 0.02, "Hf": 0.0, "Lu": 0.05, "Pm": 0.0}, "lowest_empty_state_shares": {"O": 0.39, "Si": 0.0, "Hf": 0.61, "Lu": 0.0, "Pm": 0.0}, "threshold_shift_V": -0.388, "largest_force_left_eV_per_angstrom": 0.1, "dopants": {"Lu": {"effective_coordination_number": 5.15, "oxygen_bond_angstrom": 2.186, "share_of_its_oxygens_on_Si": 0.45, "share_of_its_oxygens_on_Hf": 0.6}, "Pm": {"effective_coordination_number": 5.59, "oxygen_bond_angstrom": 2.366, "share_of_its_oxygens_on_Si": 0.52, "share_of_its_oxygens_on_Hf": 0.62}}, "Si_O_Si_bridges": 41, "oxygens_on_one_Si": 14, "O_O_bonds": 0}, "structure_from_the_learned_potentials": {"cell_angstrom": [10.5, 10.5, 29.0], "elements": "O O O Si O Si Si Si Si O O O Si O O Si O O Si O Si O O Si O Si O Si O Si O O O O O Si O O Si O Si O O O O O O Si O O O O O O O Si O Si Si Si Si O Si O O O O O Si O O O O Hf O Hf Hf O O O O O O O O O Hf Hf O O O Hf O Hf O O O O Hf O Hf O O O Hf O Hf Hf O O O O Hf Hf Hf O Hf Hf O Hf O O O Hf Hf Hf O O O Hf O Hf O O O O O O O O Hf O O O O Lu O O O O Pm Lu Lu O O O O Lu Pm Pm O O Pm O", "tags": "10100111100101111100001100001000111111010101001000010001111010110101010022122122122221112121112222212211211121221221111211112212122111212111122211111111111111111111", "positions_angstrom": [[3.159, 5.782, 9.784], [8.64, 5.703, 7.591], [1.902, 9.823, 9.397], [5.654, 4.928, 6.782], [6.681, 10.021, 8.891], [5.642, 0.73, 9.116], [1.972, 2.762, 10.945], [1.871, 0.313, 13.561], [1.837, 4.982, 9.26], [6.353, 4.644, 8.228], [8.553, 8.902, 7.473], [1.294, 2.57, 12.37], [1.719, 0.686, 8.572], [8.733, 8.856, 12.875], [0.982, 6.909, 13.016], [8.066, 9.779, 11.742], [4.284, 0.028, 9.774], [8.036, 0.832, 12.216], [2.967, 1.622, 6.003], [2.766, 3.223, 5.692], [8.082, 9.222, 8.97], [2.188, 3.916, 8.061], [7.699, 7.7, 9.441], [6.1, 1.343, 14.117], [8.873, 7.211, 5.444], [7.969, 4.474, 8.438], [9.904, 9.843, 5.432], [2.728, 4.519, 6.646], [8.217, 4.821, 12.785], [0.227, 0.651, 5.973], [0.451, 7.987, 6.814], [4.494, 1.259, 5.51], [6.017, 3.93, 11.637], [8.88, 9.834, 10.243], [8.142, 4.517, 10.07], [3.552, 7.298, 9.407], [1.539, 1.728, 9.796], [6.58, 9.025, 11.377], [8.563, 2.838, 6.05], [3.607, 2.859, 11.108], [8.208, 5.837, 6.02], [5.98, 1.812, 10.256], [2.876, 1.287, 7.597], [5.215, 1.732, 12.815], [8.455, 3.114, 7.664], [5.592, 3.574, 5.916], [7.319, 2.662, 17.976], [9.53, 8.482, 6.26], [0.432, 0.506, 7.589], [6.58, 5.996, 5.973], [1.726, 0.815, 5.311], [2.593, 1.47, 14.452], [4.114, 5.325, 6.907], [0.811, 6.047, 8.6], [7.326, 1.817, 5.635], [0.751, 6.222, 14.464], [2.609, 10.476, 12.018], [3.022, 9.864, 10.575], [6.448, 7.676, 10.448], [1.43, 6.865, 7.348], [5.193, 2.579, 11.437], [1.761, 5.754, 6.197], [7.288, 4.918, 11.46], [1.285, 4.175, 10.502], [8.563, 4.352, 5.365], [6.581, 6.378, 11.388], [5.712, 1.647, 7.749], [3.172, 8.222, 10.797], [5.797, 2.002, 6.178], [5.142, 7.538, 9.44], [2.737, 7.598, 7.978], [9.898, 2.016, 5.669], [8.289, 2.869, 21.876], [9.763, 9.868, 23.26], [4.932, 3.331, 17.602], [9.764, 2.868, 23.26], [1.925, 8.118, 22.157], [6.906, 8.128, 20.0], [0.559, 4.616, 23.628], [3.038, 6.368, 21.873], [8.238, 4.434, 16.215], [5.76, 6.37, 21.679], [8.618, 1.12, 23.689], [3.366, 4.618, 23.687], [8.287, 6.372, 21.876], [9.376, 6.723, 18.487], [5.73, 2.841, 19.468], [0.501, 6.179, 19.548], [0.558, 8.119, 23.631], [1.934, 2.905, 17.995], [5.758, 9.869, 21.679], [5.835, 9.063, 15.74], [2.03, 9.368, 14.29], [6.479, 3.31, 16.135], [0.512, 2.868, 21.672], [5.807, 1.118, 23.636], [3.041, 2.869, 21.872], [8.618, 8.121, 23.689], [4.512, 2.867, 23.263], [1.72, 1.088, 20.119], [7.176, 1.12, 22.164], [3.365, 1.119, 23.686], [4.209, 6.235, 17.424], [1.627, 6.006, 17.953], [7.177, 4.619, 22.162], [6.749, 6.335, 18.112], [5.386, 6.435, 19.538], [5.459, 9.921, 19.567], [0.509, 9.867, 21.673], [6.946, 4.514, 20.036], [0.51, 6.369, 21.674], [8.619, 4.621, 23.688], [7.899, 8.018, 18.172], [7.174, 8.12, 22.166], [1.928, 4.617, 22.157], [1.509, 10.107, 17.726], [3.098, 4.573, 18.078], [0.556, 10.052, 19.443], [9.905, 1.43, 19.007], [4.509, 9.868, 23.263], [1.32, 8.133, 19.838], [7.346, 2.37, 14.421], [4.419, 4.65, 19.658], [4.178, 5.799, 15.332], [1.926, 1.119, 22.156], [9.763, 6.369, 23.26], [4.268, 9.677, 16.774], [5.807, 4.618, 23.633], [3.158, 4.141, 15.937], [4.51, 6.367, 23.263], [5.762, 2.868, 21.678], [8.252, 0.76, 18.105], [9.922, 4.373, 19.477], [3.503, 5.442, 13.48], [3.365, 8.118, 23.685], [4.72, 7.734, 14.769], [0.558, 1.119, 23.628], [6.953, 1.042, 19.995], [9.201, 9.483, 18.79], [8.733, 0.426, 16.277], [0.733, 2.834, 19.577], [3.037, 9.869, 21.873], [8.287, 9.87, 21.876], [5.806, 8.118, 23.638], [6.343, 10.258, 14.28], [2.862, 7.654, 13.226], [4.512, 1.117, 19.152], [0.586, 4.596, 14.377], [7.533, 7.934, 16.054], [5.988, 4.991, 15.137], [3.287, 1.314, 16.863], [8.02, 5.909, 14.766], [2.401, 3.634, 13.965], [5.254, 1.764, 15.47], [4.351, 8.208, 19.386], [6.662, 9.774, 17.869], [1.852, 4.608, 20.061], [8.26, 4.78, 18.35], [9.716, 9.329, 14.808], [9.368, 2.45, 13.066], [9.911, 6.873, 15.135], [0.251, 0.568, 13.564], [2.622, 8.104, 17.413], [2.122, 6.779, 15.287]]}, "structure_after_r2SCAN": {"cell_angstrom": [10.5, 10.5, 29.0], "elements": "O O O Si O Si Si Si Si O O O Si O O Si O O Si O Si O O Si O Si O Si O Si O O O O O Si O O Si O Si O O O O O O Si O O O O O O O Si O Si Si Si Si O Si O O O O O Si O O O O Hf O Hf Hf O O O O O O O O O Hf Hf O O O Hf O Hf O O O O Hf O Hf O O O Hf O Hf Hf O O O O Hf Hf Hf O Hf Hf O Hf O O O Hf Hf Hf O O O Hf O Hf O O O O O O O O Hf O O O O Lu O O O O Pm Lu Lu O O O O Lu Pm Pm O O Pm O", "tags": "10100111100101111100001100001000111111010101001000010001111010110101010022122122122221112121112222212211211121221221111211112212122111212111122211111111111111111111", "positions_angstrom": [[3.145, 5.743, 9.786], [8.64, 5.703, 7.591], [1.904, 9.805, 9.356], [5.654, 4.928, 6.782], [6.681, 10.021, 8.891], [5.632, 0.714, 9.091], [1.875, 2.728, 10.938], [1.907, 0.036, 13.43], [1.81, 4.962, 9.264], [6.353, 4.644, 8.228], [8.553, 8.902, 7.473], [1.143, 2.434, 12.311], [1.719, 0.686, 8.572], [8.862, 8.643, 12.728], [1.03, 6.543, 13.014], [8.132, 9.63, 11.705], [4.295, -0.044, 9.706], [8.049, 0.666, 12.185], [2.967, 1.622, 6.003], [2.766, 3.223, 5.692], [8.082, 9.222, 8.97], [2.188, 3.916, 8.061], [7.72, 7.664, 9.379], [6.119, 0.922, 13.871], [8.873, 7.211, 5.444], [7.969, 4.474, 8.438], [9.904, 9.843, 5.432], [2.728, 4.519, 6.646], [8.304, 4.478, 12.7], [0.227, 0.651, 5.973], [0.451, 7.987, 6.814], [4.494, 1.259, 5.51], [5.962, 3.872, 11.639], [8.933, 9.774, 10.212], [8.156, 4.41, 10.042], [3.579, 7.237, 9.379], [1.487, 1.74, 9.75], [6.643, 8.9, 11.334], [8.563, 2.838, 6.05], [3.511, 2.812, 11.193], [8.208, 5.837, 6.02], [5.9, 1.823, 10.211], [2.876, 1.287, 7.597], [5.166, 1.55, 12.714], [8.455, 3.114, 7.664], [5.592, 3.574, 5.916], [7.452, 2.069, 17.63], [9.53, 8.482, 6.26], [0.432, 0.506, 7.589], [6.58, 5.996, 5.973], [1.726, 0.815, 5.311], [2.644, 1.117, 14.384], [4.114, 5.325, 6.907], [0.811, 6.047, 8.6], [7.326, 1.817, 5.635], [0.897, 5.871, 14.487], [2.634, 10.473, 11.905], [3.041, 9.801, 10.508], [6.523, 7.544, 10.431], [1.43, 6.865, 7.348], [5.123, 2.528, 11.426], [1.761, 5.754, 6.197], [7.325, 4.737, 11.437], [1.248, 4.164, 10.505], [8.563, 4.352, 5.365], [6.734, 6.256, 11.384], [5.712, 1.647, 7.749], [3.179, 8.167, 10.747], [5.797, 2.002, 6.178], [5.177, 7.396, 9.473], [2.737, 7.598, 7.978], [9.898, 2.016, 5.669], [8.493, 2.209, 21.495], [9.967, 9.208, 22.879], [5.016, 2.701, 17.346], [9.968, 2.208, 22.88], [2.129, 7.458, 21.776], [7.11, 7.486, 19.601], [0.762, 3.956, 23.247], [3.242, 5.708, 21.492], [8.423, 3.806, 15.876], [5.963, 5.71, 21.298], [8.821, 0.46, 23.308], [3.57, 3.958, 23.306], [8.491, 5.712, 21.496], [9.543, 6.101, 18.188], [5.9, 2.21, 19.147], [0.68, 5.54, 19.182], [0.762, 7.459, 23.25], [2.125, 2.29, 17.618], [5.962, 9.209, 21.298], [5.988, 8.657, 15.444], [2.051, 9.026, 13.998], [6.527, 2.842, 15.893], [0.716, 2.208, 21.292], [6.011, 0.458, 23.255], [3.245, 2.209, 21.491], [8.822, 7.461, 23.308], [4.716, 2.207, 22.882], [1.907, 0.441, 19.739], [7.38, 0.46, 21.783], [3.569, 0.459, 23.305], [4.426, 5.69, 17.248], [1.828, 5.423, 17.626], [7.381, 3.959, 21.782], [6.969, 5.677, 17.706], [5.602, 5.793, 19.154], [5.645, 9.301, 19.192], [0.713, 9.207, 21.293], [7.149, 3.879, 19.673], [0.714, 5.709, 21.293], [8.823, 3.961, 23.307], [8.086, 7.397, 17.789], [7.378, 7.46, 21.785], [2.132, 3.957, 21.776], [1.705, 9.496, 17.379], [3.283, 3.974, 17.798], [0.71, 9.433, 19.062], [10.087, 0.803, 18.621], [4.713, 9.208, 22.883], [1.518, 7.511, 19.447], [7.33, 1.965, 14.228], [4.624, 4.029, 19.379], [4.363, 5.437, 15.118], [2.13, 0.459, 21.776], [9.967, 5.709, 22.879], [4.452, 9.088, 16.626], [6.011, 3.958, 23.252], [3.397, 3.745, 15.693], [4.714, 5.707, 22.882], [5.966, 2.208, 21.298], [8.418, 0.173, 17.722], [10.139, 3.727, 19.116], [3.581, 5.092, 13.314], [3.569, 7.458, 23.304], [4.842, 7.351, 14.482], [0.762, 0.459, 23.247], [7.151, 0.392, 19.623], [9.387, 8.874, 18.335], [8.876, -0.115, 15.878], [0.934, 2.177, 19.198], [3.241, 9.209, 21.492], [8.49, 9.21, 21.495], [6.01, 7.458, 23.257], [6.31, 9.831, 13.898], [2.942, 7.265, 13.062], [4.679, 0.498, 18.853], [0.732, 4.256, 14.434], [7.606, 7.429, 15.706], [6.141, 4.586, 14.96], [3.458, 0.682, 16.644], [8.177, 5.485, 14.658], [2.5, 3.278, 13.839], [5.348, 1.193, 15.308], [4.541, 7.584, 19.13], [6.863, 9.193, 17.505], [2.055, 3.951, 19.686], [8.474, 4.135, 18.011], [9.999, 8.872, 14.56], [9.411, 2.13, 13.203], [10.063, 6.529, 15.164], [0.297, 0.294, 13.476], [2.871, 7.523, 17.365], [2.307, 6.469, 15.205]]}, "notes_on_the_results": {"known_limit": "Where our DFT code holds a lanthanide's 4f shell in the core, it uses pslibrary's PAW files with an added f projector. That projector was set by agreement with VASP, so a repeat in VASP isn't wholly independent. "}, "run_times": ["melt and quench of 2 cells with the learned potential PET-MAD, 64 runs (164 atoms): 2,799 to 5,466 s each on 4 vCPUs (AMD EPYC, Intel Xeon).", "r²SCAN relaxation in our DFT code, 128 runs (164 atoms): 192 to 1,588 s each on 16 vCPUs (AMD EPYC, Intel Xeon).", "HSE06 single point in our DFT code, 4 runs (164 atoms): 889 to 1,066 s each on 16 vCPUs (Intel Xeon)."]}